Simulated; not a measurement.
{"formula": "Gd4RhCd", "space_group": "F-43m", "property": "magnetic ground state among collinear orders", "method": {"name": "r²SCAN", "program": "dft", "known_error": "On compounds whose moments are Gd's in our tests, it told rightly whether a magnet has a net moment or is an antiferromagnet in 74 of 88, and gave a net moment to 14 of the 68 antiferromagnets. Its competing phases and elements may have used any of our builds. Put on one zero, their energies agreed within 0.13 meV per atom in nine of ten, but about one magnetic run in fifty ended in another state."}, "notes": ["The moments are spins alone, and a site's is that within a sphere whose radius is about 0.4 of its atom's shortest bond.", "A label such as Gd1 counts that element's sites, in the structure's order.", "The polarisation is averaged over about 0.1 eV.", "r²SCAN can choose the wrong magnetic order in a metal."], "caution": "Some of these results are doubtful; see the notes after them.", "structure": {"cell": {"a": 13.718}, "sites": [["Gd", "16e", 0.0985, 0.0985, 0.0985], ["Gd", "24f", 0.313, 0, 0], ["Gd", "24g", 0.5599, 0.25, 0.25], ["Rh", "16e", 0.8918, 0.8918, 0.8918], ["Cd", "16e", 0.3296, 0.3296, 0.3296]], "relaxed_in": "r²SCAN", "starting_structure": "a calculated one from the Open Quantum Materials Database"}, "values": {"magnetic_order": "ferrimagnetic", "kind_of_order_is_decided_in_this_method": false, "net_moment_μB_per_formula_unit": 3.7, "magnetisation_T": 0.27, "site_moments_μB": {"Gd1": [7.11, -7.12], "Gd2": [7.45, -7.45], "Gd3": [7.18, -7.18], "Rh": [0.04, -0.24]}, "spin_polarisation_at_fermi_level_percent": 1, "list_of_orders": [{"order": "the ground state's order (spins opposed in 1/4 of the Gd1–Gd2 pairs at 3.52 Å)", "energy_meV_per_magnetic_atom": -23}, {"order": "spins opposed in half of the Gd1–Gd2 pairs at 3.52 Å", "energy_meV_per_magnetic_atom": -22}, {"order": "spins opposed in 3/4 of the Gd1–Gd2 pairs at 3.52 Å", "energy_meV_per_magnetic_atom": -20}, {"order": "spins opposed in 2/3 of the Gd1–Gd2 pairs at 3.52 Å", "energy_meV_per_magnetic_atom": -14.4}, {"order": "parallel spins", "energy_meV_per_magnetic_atom": 0}, {"order": "spins opposed in all of the Gd1–Gd2 pairs at 3.52 Å", "energy_meV_per_magnetic_atom": 9.4}]}, "ground_state": {"method": "r²SCAN", "program": "dft", "energy_above_hull_meV_per_atom": 0}, "notes_on_the_results": {"notes": ["By their coarse meshes of k-points, the list's energies can be several meV off.", "The magnetic order is undecided, since the lowest states are too close to rank with confidence. One of them has a net moment of 7.4 μB per formula unit, and the values are for another. Spins are opposed in 1/4 of the Gd1–Gd2 pairs at 3.51 Å and in half of the Gd2–Gd2 pairs at 3.63 Å.", "This is the lowest state found from 72 collinear starts. The list's distances and energies, per Gd, are from rougher runs with fewer k-points, on the structure relaxed from parallel spins. With the two compared states relaxed and with the full k-points, this state lies 26 meV per Gd below parallel spins. The list leaves out further states, from −13.1 up.", "In its magnetic order, a distortion strains the crystal by up to 0.6% and shifts atoms by up to 0.05 Å, which is averaged out in the structure that is given."]}}